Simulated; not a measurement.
{"series": "the step X–H → bare X + H in a nearby bond, in a cell of charge +1 (X is the site's own atom), at the dangling bonds in a stack of Al₂O₃ on In₀.₅Ga₀.₅As(110)", "what_changes": "the site", "about": "These values are gathered from the members' own records, and the series may have further members that aren't given here. A pair of members is compared in the methods that have both. The methods disagree on it if two put it in opposite orders, each by more than any stated margin, and it's otherwise too close to tell if one is within that margin. Signs are counted likewise. A percentage is null where the mean size is within the margin. Agreement between methods doesn't show that they're right.", "quantities": [{"quantity": "the top's height over the separated reactants, with the site neutral, any molecule in the gas and any carrier at the band edge of In₀.₅Ga₀.₅As, in eV", "methods_and_checks": ["Plane-wave PAW DFT, with waves that fade out about a cutoff of 510 eV and end at 561, the one k-point (¼, ¼, ¼) and 0.01 eV of Gaussian smearing. A learned potential proposed each route, and r²SCAN and HSE06 each relaxed its ends and its elastic band, unless a member's note says otherwise. The other hybrids are single points on HSE06's path, and the other functionals on r²SCAN's. Each member has its own lowest route, so the partner atoms can differ, as well as what the series changes. A route has a start and an end. Each is this route's own local minimum, with the reactants or the products side by side, and their lowest form can lie well under it. Against 10 measured activation energies of H₂'s reaction with dangling bonds and of the H's loss, with zero-point terms, HSE06 was 0.35 eV off on average (16% of their size). That missed our marks, but beat predicting no change between like cases. The others' mean misses were: HISS 0.36 eV (17%), r²SCAN 0.39 eV (18%). At the Si and Ge of a channel, its barriers counted from H₂ in the gas were on average 0.33 eV too low (21%), and its energies to free an H atom 0.48 eV too high (18%). Some of the measured barriers count from H₂ dissolved in the oxide, which could move that first error by 0.1 eV (6%) either way. Those are all in Si, SiGe, SiC or SiO₂, and no other material's, passivant's or step's energy was checked. For Al₂O₃ on In₀.₅Ga₀.₅As(110), the HSE06 barrier for holes from In₀.₅Ga₀.₅As into amorphous Al₂O₃, as a mean over its interfaces, is 1.04 eV (39%) over one laboratory's measurement. For Al₂O₃ on In₀.₅Ga₀.₅As(110), the HSE06 barrier for electrons from the valence edge of In₀.₅Ga₀.₅As into amorphous Al₂O₃, as a mean over its interfaces, is 1.63 eV (48%) under the median of 2 laboratories' measurements. On Al₂O₃ on In₀.₅Ga₀.₅As(110): Its faces' As was allowed to bond to the film's metal but not to O, which sets a large dipole. Six As and two Ga atoms there are threefold. In HSE06 the film's bands, and probably its defects' levels with them, lie 1.5 eV lower against the channel than on a cation-terminated (001) face, and the barrier for electrons is 1.2 eV in place of 2.8. Measured barriers are nearer the latter."], "members": [{"member": "a dangling bond on As, backed by two Ga and one In, at H112, 1.0 Å into the In₀.₅Ga₀.₅As from interface 1, the upper (110) face of In₀.₅Ga₀.₅As under Al₂O₃", "note": "In HSE06 As103 doesn't end bare, but bonded to Al250 too. In HSE06 and r²SCAN H263 ends on As105 alone, and not midway in a bond. In HSE06 the path passes a well of at least 0.30 eV, so it is more than one step, and only one of its tops was climbed. In r²SCAN the path passes a well of at least 0.23 eV, so it is more than one step, and only one of its tops was climbed.", "r²SCAN": 1.28}, {"member": "a dangling bond on Ga, backed by three As, at H110, 1.2 Å into the In₀.₅Ga₀.₅As from interface 1, the upper (110) face of In₀.₅Ga₀.₅As under Al₂O₃", "note": "In HSE06 and r²SCAN H263 ends on As102 alone, and not midway in a bond.", "HSE06": 1.1, "HISS": 1.08, "r²SCAN": 1.26}]}]}